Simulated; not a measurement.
{"formula": "CsGaCl4", "space_group": "Pnma", "property": "Bader charges", "method": {"name": "r²SCAN+rVV10, with Bader's analysis of the density", "program": "our DFT code", "known_error": "In our tests on over 100 crystals, our DFT code's and VASP's mean charges of an element differed by 0.01 e in the median, and by about 0.3 e at most, in perchlorates, where our DFT code's match a calculation with all the electrons."}, "notes": ["A Bader charge is not an oxidation state: in a salt it's usually smaller, and in an alloy it also counts how the atoms share the space.", "Our own script averages the atoms' charges, and gives any maximum of the density on a bond between two like atoms of a non-metal or metalloid to those atoms.", "The remaining notes are on the crystal's structure and ground state.", "The gap of a halide in r²SCAN+rVV10 is typically 25 to 35% too narrow, by our tests."], "structure": {"cell": {"a": 11.607, "b": 7.006, "c": 9.259}, "sites": [["Cs", "4c", 0.1796, 0.25, 0.1707], ["Ga", "4c", 0.0741, 0.25, 0.6927], ["Cl", "4c", 0.2262, 0.25, 0.555], ["Cl", "4c", 0.4136, 0.25, 0.9283], ["Cl", "8d", 0.0835, 0.0002, 0.8334]], "relaxed_in": "r²SCAN+rVV10", "starting_structure": "a measured one from the Crystallography Open Database"}, "values": {"mean_charges_e": {"Cs": 0.9, "Ga": 1.65, "Cl": -0.64}, "mean_basin_volumes_Å3": {"Cs": 38.6, "Ga": 10.8, "Cl": 34.5}}, "ground_state": {"method": "r²SCAN+rVV10", "program": "our DFT code", "energy_above_hull_meV_per_atom": 0, "magnetic_order": "none"}, "run_times": {"this_property": ["Our DFT code, r²SCAN+rVV10 single point with Bader charges (24 atoms, 48 k-points): 26 s on 16 vCPUs (AMD EPYC)."]}}